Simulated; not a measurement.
{"formula": "IrCuCdH6", "space_group": "C2", "property": "band gap", "method": {"name": "HSE06, without phonons or spin–orbit coupling, but for the values that name the coupling", "program": "dft", "known_error": "In our tests on nine compounds of Pd, Pt or Ir without moments, none an oxide, fluoride or chloride, HSE06 missed the measured gap by 0.3 eV on average, either way."}, "notes": ["In our tests on eight semiconductors of Ru or Ir, HSE06's gaps were 0.3 eV wider than measured on average, and r²SCAN's were the nearer in six.", "HSE06's band edges were sought on its k-mesh, at points where the ground state's bands lie at or near their edges, and where its own levels pointed to a narrower gap. So a place that symmetry doesn't fix is usually taken from those bands, and is only rough.", "The change that spin–orbit coupling makes to the gap is from HSE06 made self-consistent with it.", "Coordinates of k are in the reciprocal axes of the conventional cell."], "structure": {"cell": {"a": 5.089, "b": 7.655, "c": 5.055, "beta": 112.4}, "sites": [["Ir", "2a", 0, 0, 0], ["Cu", "2a", 0, 0.3486, 0], ["Cd", "2b", 0, 0.8845, 0.5], ["H", "4c", 0.1461, 0.1579, 0.2451], ["H", "4c", 0.1954, 0.8375, 0.1976], ["H", "4c", 0.2035, 0.5387, 0.0583]], "relaxed_in": "r²SCAN", "starting_structure": "a calculated one from the Alexandria database"}, "values": {"band_gap_eV": 1.88, "gap_type": "indirect", "valence_top_at": "near k = (0.01, 0, −0.23)", "conduction_bottom_at": "near k = (0.73, 0, −0.39)", "least_direct_gap_eV": 2.96, "least_direct_gap_at": "near k = (0.67, 0, −0.25)", "band_gap_with_spin_orbit_eV": 1.8, "least_direct_gap_with_spin_orbit_eV": 2.82}, "ground_state": {"method": "r²SCAN", "program": "dft", "energy_above_hull_meV_per_atom": 35, "band_gap_eV": 1.04, "band_gap_with_spin_orbit_eV": 0.97, "magnetic_order": "none"}, "run_times": {"this_property": ["HSE06 single point with band energies, 2 runs (9 atoms): 8 s (45 k-points, bands at 3 k-points) and 76 s (180 k-points, bands at 5 k-points) on 16 vCPUs (Intel Xeon).", "HSE06+SOC single point with band energies (9 atoms, 45 k-points, bands at 3 k-points): 31 s on 16 vCPUs (Intel Xeon).", "Together these used 31 vCPU-minutes."]}}